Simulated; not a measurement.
{"title": "Electromigration barriers: the Si adatom on CaSi(001)", "crystal": {"formula": "CaSi", "structure": "CrB type", "space group": "Cmcm (63)", "r²SCAN conventional cell's edges in Å, and its angles": [4.544, 10.696, 3.901, 90.0, 90.0, 90.0]}, "face": "An ideal cut, bare and relaxed, with no search for a reconstruction or segregation. It has Ca and Si outermost.", "method": "Plane-wave PAW DFT, in a periodic slab of 60 atoms, 10.1 Å thick, with its lowest layers held, about 15 Å of vacuum and a dipole correction, at the perfect crystal's lattice at 0 K, with no spin–orbit coupling or zero-point energy. The learned potential PET-MAD proposed the starting structures, and gives none of the values. Structures and vibrations are r²SCAN's, without spin, with 0.25 eV of Gaussian smearing and k-points about 0.20 Å⁻¹ apart. Energies are single points on an interpolated mesh that is twice as fine, extrapolated from 0.15 eV of smearing to none, each with a search for lower electronic and magnetic states at 0.29 Å⁻¹. PBEsol and RPBE take those structures, scaled to their own volumes of the crystal. The smooth cutoff's middle is 360 eV in r²SCAN and 360 eV in the others. The vibrations of the saddle of hop 5 and the saddle of hop 8 were run separately, in 7 minutes on an H100, and aren't among its listed runs.", "lab_check": "This method missed its lab check. The main method differed from 11 measured barriers of a metal's own adatom, on faces of Al, Cu, Ir, Rh and W, by 22% on average (9 too high), and gave no value for 1 more. Our limit for passing is 20%. Vacancies, formation energies and compounds' faces are unchecked.", "our_tests": "In r²SCAN, on pure metals, larger slabs moved 47 defects' easiest barriers on average by 5% of their mean size (0.29 eV at most, and 8 by over 10%), their formation energies by 10% (0.22 eV, and 22), and 39 activation energies by 4% (0.28 eV, and 7). Denser k-points moved barriers and activation energies by under 1% on average, and δD's prefactor by up to twofold. Compounds' faces weren't tested so. A search can miss a lower form or route. ", "about": "As this defect travels it carries 1 Si atom with it. A migration barrier is the highest saddle of the lowest route found on which the defect advances without end, over the lowest form that has the same atoms, which needn't lie on that route. How much it carries depends on its number too, so the activation energy adds its formation energy, with atoms taken from or given to the bulk. That is an effective energy at 300 °C, with the chemical potentials that the bulk's single defects set at the exact composition. δD is its number per area in equilibrium, with its vibrations' entropy, times its diffusion coefficient and an atom's volume, on a terrace with no steps or thermal expansion. Neither δD nor the activation energy is given where it forms for under 0.15 eV in this slab, since a face with so cheap a defect wouldn't stay as it was cut. Rates are from classical harmonic transition-state theory, with the forms in equilibrium with each other, and are poor for barriers under about 0.15 eV. All methods use r²SCAN's vibrations of all the free atoms, in which any mode under 0.7 THz counts as that, but for a saddle's unstable one. Diffusion is that of a walk on the listed hops. A hop with no prefactor of its own takes that of r²SCAN's limiting one, and a form with no vibrations of its own takes the entropy of r²SCAN's lowest. The walk's count of parallel paths can be threefold off. The temperatures stand for a working chip, an accelerated test and the hottest step in making its wiring, at zero pressure. The current's force isn't calculated here. Lengths are in Å, volumes in Å³, charges in e and moments in μB. Bader charges are rough, and are left out where the program found their basins unstable.", "search": {"about": "The potential tried the extra atom's hops, alone and in exchange with a neighbour. The defect could have at most two further misplaced atoms or empty sites, within about 5 Å, and no deeper than 1.6 Å. That width left out its displaced neighbours. A second search, from another seed, went on from the first. It sought no saddle over 7 eV. r²SCAN screened the likely hops by single points, and refined the lowest routes by climbing-image elastic bands.", "on the potential": {"forms": 7, "elastic bands": 547}, "in r²SCAN": {"single points": 36, "relaxations": 8, "elastic bands": 14}}, "effective formation energy of its lowest form, eV": {"PBEsol": -0.02}, "supercell": [[11.3591, 5.3479, 0.0], [0.0, 10.6957, 0.0], [0.0, 0.0, 25.0]], "top layers of the clean face, in r²SCAN": {"Si": {"mean Bader charge": -1.43}, "Ca": {"mean Bader charge": 1.41}}, "forms, with energies over each method's lowest": [{"form": 1, "energy, eV": {"r²SCAN": 0.0, "PBEsol": 0.0, "RPBE": 0.0}, "in r²SCAN": {"parts": [{"part": "Si adatom", "height over the top": 0.64, "straight beneath": "Ca, 3.0 down", "neighbours": {"Si": "2 at 2.37", "Ca": "1 at 2.96, 1 at 3.10"}, "Bader charge": -0.7}], "structure": {"elements, in order": "Si10Ca10Si21Ca20", "positions": [[4.5436, 4.6138, 6.5], [2.2718, 11.4298, 8.4505], [6.8154, 9.9617, 6.5], [4.5436, 6.082, 8.4505], [9.0873, 4.6138, 6.5], [6.8154, 11.4298, 8.4505], [0.0, 4.6138, 6.5], [9.0873, 6.082, 8.4505], [2.2718, 9.9617, 6.5], [0.0, 6.082, 8.4505], [4.5436, 12.1756, 6.5], [2.2718, 3.868, 8.4505], [6.8154, 6.8278, 6.5], [4.5436, 9.2159, 8.4505], [9.0873, 12.1756, 6.5], [6.8154, 3.868, 8.4505], [0.0, 1.4799, 6.5], [9.0873, 9.2159, 8.4505], [2.2718, 6.8278, 6.5], [0.0, 9.2159, 8.4505], [4.5438, 4.7255, 10.4721], [2.2669, 11.5008, 12.4418], [4.5437, 4.8176, 14.4184], [2.4412, 11.5571, 16.393], [6.8273, 10.0667, 10.4787], [4.5436, 6.1717, 12.431], [6.7999, 10.1022, 14.441], [4.5436, 6.2107, 16.3356], [9.0925, 4.7271, 10.4804], [6.82, 11.4999, 12.4429], [9.0816, 4.7743, 14.471], [6.6423, 11.5613, 16.3894], [-0.0052, 4.7272, 10.4803], [9.1021, 6.1403, 12.4732], [0.006, 4.7743, 14.4709], [9.088, 6.0925, 16.4352], [2.2603, 10.0667, 10.4787], [-0.0148, 6.1401, 12.4732], [2.2884, 10.1034, 14.4404], [-0.0003, 6.0921, 16.4357], [4.5428, 1.5847, 17.2316], [4.5437, 12.2351, 10.4306], [2.2613, 3.9759, 12.4548], [4.5421, 12.3547, 14.2766], [2.4607, 4.0524, 16.6776], [6.8228, 6.8941, 10.4588], [4.5435, 9.296, 12.4632], [6.8423, 6.9421, 14.5034], [4.5427, 9.2881, 16.4192], [9.0965, 12.2412, 10.4592], [6.8261, 3.9751, 12.4555], [9.0653, 12.3101, 14.5661], [6.626, 4.0526, 16.6778], [-0.0093, 1.5457, 10.4589], [9.0974, 9.3188, 12.4983], [0.0227, 1.6143, 14.5647], [9.1041, 9.3661, 16.5579], [2.2646, 6.8942, 10.4585], [-0.0096, 9.3185, 12.4984], [2.2449, 6.9427, 14.5034], [-0.0146, 9.3672, 16.5588]]}}}, {"form": 2, "energy, eV": {"r²SCAN": 1.13, "PBEsol": 1.08, "RPBE": 0.97}, "in r²SCAN": {"parts": [{"part": "Si adatom", "height over the top": -0.15, "straight beneath": "no atom", "neighbours": {"Si": "1 at 2.29, 1 at 2.37", "Ca": "1 at 2.83"}}], "dumbbell": "Si and Ca share Ca's site, 2.83 Å apart.", "other atoms far off any site, with that distance": [["Ca", 1.28]]}}, {"form": 3, "energy, eV": {"r²SCAN": 1.15, "PBEsol": 1.06, "RPBE": 1.01}, "in r²SCAN": {"parts": [{"part": "Si on Ca's site", "site's depth under the top": 0.0}, {"part": "Ca adatom", "height over the top": 0.79, "straight beneath": "no atom", "neighbours": {"Si": "2 at 2.85, 1 at 3.05", "Ca": "1 at 3.47"}}], "the parts' distances from each other, from an antisite's lattice site": [1.8], "other atoms far off any site, with that distance": [["Si", 1.07], ["Si", 0.66]]}}, {"form": 4, "energy, eV": {"r²SCAN": 1.29, "PBEsol": 1.07, "RPBE": 1.15}, "in r²SCAN": {"parts": [{"part": "Si adatom", "height over the top": -1.25, "straight beneath": "no atom", "neighbours": {"Si": "1 at 2.47, 2 at 2.62", "Ca": "1 at 2.82, 1 at 3.01, 2 at 3.06"}}], "dumbbell": "Si and Ca share Ca's site, 2.82 Å apart.", "other atoms far off any site, with that distance": [["Ca", 1.47]]}}], "hops, with energies likewise": [{"hop": 1, "from form": 3, "to form": 2, "moves": ["Si goes 0.87 Å", "Si goes 0.8 Å", "Ca goes 0.69 Å"], "saddle, eV": {"r²SCAN": 1.22, "PBEsol": 1.15, "RPBE": 1.07}}, {"hop": 2, "from form": 1, "to form": 1, "moves": ["Si goes 4.54 Å", "Si swings aside and back"], "saddle, eV": {"r²SCAN": 1.43, "PBEsol": 1.62, "RPBE": 1.3}, "r²SCAN Vineyard prefactor from form 1, THz": 19.0}, {"hop": 3, "from form": 4, "to form": 1, "moves": ["Si goes 3.47 Å", "Ca goes 1.41 Å, from off the sites to Ca's site", "Si swings aside and back"], "saddle, eV": {"r²SCAN": 1.56, "PBEsol": 1.59, "RPBE": 1.38}, "r²SCAN Vineyard prefactor from form 1, THz": 3.7, "note": "To within 0.15 Å, its saddle is also that of this hop in another orientation, and they share its rate in the diffusion."}, {"hop": 4, "from form": 2, "to form": 1, "moves": ["Si goes 2.17 Å, from Si's site to off the sites", "Si goes 1.99 Å, from off the sites to Si's site", "Ca goes 1.27 Å, from off the sites to Ca's site"], "saddle, eV": {"r²SCAN": 1.54, "PBEsol": 1.37, "RPBE": 1.33}, "r²SCAN Vineyard prefactor from form 1, THz": 16.0}, {"hop": 5, "from form": 3, "to form": 3, "moves": ["Ca goes 2.22 Å", "Si goes 1.45 Å", "Si goes 0.95 Å"], "saddle, eV": {"r²SCAN": 1.56, "PBEsol": 1.34, "RPBE": 1.42}, "r²SCAN Vineyard prefactor from form 1, THz": 28.0}, {"hop": 6, "from form": 3, "to form": 1, "moves": ["Si goes 2.41 Å", "Ca goes 1.82 Å, from off the sites to Ca's site"], "saddle, eV": {"r²SCAN": 1.59, "PBEsol": 1.53, "RPBE": 1.42}}, {"hop": 7, "from form": 2, "to form": 2, "moves": ["Si goes 1.5 Å", "Ca goes 1.25 Å, from off the sites to Ca's site", "Ca goes 1.25 Å, from Ca's site to off the sites"], "saddle, eV": {"r²SCAN": 1.58, "PBEsol": 1.55, "RPBE": 1.41}}, {"hop": 8, "from form": 2, "to form": 3, "moves": ["Ca goes 2.27 Å", "Si goes 2.27 Å", "Si goes 1.17 Å"], "saddle, eV": {"r²SCAN": 1.63, "PBEsol": 1.42, "RPBE": 1.45}, "r²SCAN Vineyard prefactor from form 1, THz": 28.0}, {"hop": 9, "from form": 4, "to form": 2, "moves": ["Ca goes 2.09 Å", "Si goes 2.15 Å", "Si swings aside and back"], "saddle, eV": {"r²SCAN": 1.79, "PBEsol": 1.56, "RPBE": 1.54}, "r²SCAN Vineyard prefactor from form 1, THz": 23.0}, {"hop": 10, "from form": 1, "to form": 1, "moves": ["Si goes 5.81 Å", "Si swings aside and back"], "saddle, eV": {"r²SCAN": 1.81, "PBEsol": 1.76, "RPBE": 1.55}, "r²SCAN Vineyard prefactor from form 1, THz": 13.0, "note": "To within 0.15 Å, its saddle is also that of this hop in another orientation, and they share its rate in the diffusion."}], "directions": {"along [100]": {"the hops in one period of r²SCAN's route, each in some orientation and sense": [2], "limiting hop": {"r²SCAN": 2, "PBEsol": 4, "RPBE": 2}, "migration barrier, eV": {"r²SCAN": 1.43, "PBEsol": 1.37, "RPBE": 1.3, "spread": "0.14 eV, or 10% of their mean size"}, "activation energy, with its formation, eV": {"r²SCAN": 1.66}, "rates": {"r²SCAN unstable mode, i THz": 1.2, "r²SCAN Vineyard prefactor from form 1, in the fixed cell, THz": 19.0, "prefactor in a method with another limiting hop or lowest form, from r²SCAN's vibrations of those, as used, THz": {"PBEsol": 16.0}, "log10 of the passages over one such saddle each way, per second, over the number of defects in the lowest form": {"100 °C": {"r²SCAN": -6.1, "PBEsol": -5.3, "RPBE": -4.2, "spread": 1.9}, "300 °C": {"r²SCAN": 0.7, "PBEsol": 1.1, "RPBE": 1.9, "spread": 1.2}, "400 °C": {"r²SCAN": 2.6, "PBEsol": 2.9, "RPBE": 3.6, "spread": 1.0}}}, "log10 of the defect's own diffusion coefficient at 300 °C, in cm²/s": {"r²SCAN": -13.9, "PBEsol": -13.3, "RPBE": -12.6}, "log10 of δD, in cm³/s": {"100 °C": {"r²SCAN": -31.3, "spread": 0.0}, "300 °C": {"r²SCAN": -23.4, "spread": 0.0}, "400 °C": {"r²SCAN": -21.2, "spread": 0.0}}, "limiting saddle, in r²SCAN": {"moving atoms": [{"element": "Si", "off the straight line": 0.23, "neighbours": {"Si": "1 at 2.20", "Ca": "1 at 2.84, 1 at 3.06, 1 at 3.37"}, "moment": 0.5}, {"element": "Si", "off the straight line": 1.2, "neighbours": {"Si": "1 at 2.20, 1 at 2.32", "Ca": "2 at 2.93"}}], "structure": {"elements, in order": "Si10Ca10Si21Ca20", "positions": [[4.5436, 4.6138, 6.5], [2.2718, 11.4298, 8.4505], [6.8154, 9.9616, 6.5], [4.5436, 6.082, 8.4505], [9.0873, 4.6138, 6.5], [6.8154, 11.4298, 8.4505], [0.0, 4.6138, 6.5], [9.0873, 6.082, 8.4505], [2.2718, 9.9617, 6.5], [0.0, 6.082, 8.4505], [4.5436, 12.1756, 6.5], [2.2718, 3.868, 8.4505], [6.8154, 6.8278, 6.5], [4.5436, 9.2158, 8.4505], [9.0873, 12.1756, 6.5], [6.8154, 3.868, 8.4505], [0.0, 1.4799, 6.5], [9.0873, 9.2158, 8.4505], [2.2718, 6.8278, 6.5], [0.0, 9.2158, 8.4505], [4.55, 4.7226, 10.4747], [2.2855, 11.4934, 12.4452], [4.5131, 4.8045, 14.4596], [2.2356, 11.4692, 16.4139], [6.8186, 10.0947, 10.4869], [4.5319, 6.1477, 12.4499], [6.8279, 9.9149, 14.1372], [4.4175, 6.2051, 16.355], [9.0818, 4.7153, 10.4738], [6.7999, 11.5608, 12.4393], [9.1122, 4.7568, 14.4689], [6.8976, 10.3624, 16.4098], [0.0065, 4.7193, 10.4712], [9.103, 6.1219, 12.4628], [0.0179, 4.7992, 14.446], [9.2257, 6.1374, 16.3749], [2.2655, 10.0664, 10.4695], [-0.0157, 6.142, 12.4538], [2.2632, 10.1562, 14.4418], [0.0485, 6.1049, 16.4197], [6.4815, 1.7324, 17.0542], [4.5374, 12.2525, 10.4491], [2.2946, 3.9496, 12.4622], [4.6524, 12.2729, 14.6051], [2.3336, 4.014, 16.5646], [6.8179, 6.893, 10.4946], [4.4997, 9.2769, 12.427], [6.8326, 7.0103, 14.5559], [4.2129, 9.2184, 16.6918], [9.0903, 12.2499, 10.4587], [6.8132, 3.9739, 12.5362], [8.9182, 12.2526, 14.7324], [6.783, 4.5566, 16.9289], [0.0019, 1.5332, 10.4513], [9.1377, 9.2795, 12.4313], [0.0356, 1.5991, 14.434], [9.5278, 9.1122, 16.7264], [2.2677, 6.8854, 10.4493], [-0.0245, 9.2822, 12.4664], [2.2308, 6.964, 14.4437], [0.0019, 9.3527, 16.5677]]}}}, "across [100]": {"the hops in one period of r²SCAN's route, each in some orientation and sense": [9, 4, 3], "limiting hop": {"r²SCAN": 9, "PBEsol": 3, "RPBE": 9}, "migration barrier, eV": {"r²SCAN": 1.79, "PBEsol": 1.59, "RPBE": 1.54, "spread": "0.25 eV, or 16% of their mean size"}, "activation energy, with its formation, eV": {"r²SCAN": 2.02}, "rates": {"r²SCAN unstable mode, i THz": 3.3, "r²SCAN Vineyard prefactor from form 1, in the fixed cell, THz": 23.0, "prefactor in a method with another limiting hop or lowest form, from r²SCAN's vibrations of those, as used, THz": {"PBEsol": 3.7}, "log10 of the passages over one such saddle each way, per second, over the number of defects in the lowest form": {"100 °C": {"r²SCAN": -10.9, "PBEsol": -8.9, "RPBE": -7.4, "spread": 3.5}, "300 °C": {"r²SCAN": -2.4, "PBEsol": -1.4, "RPBE": -0.2, "spread": 2.2}, "400 °C": {"r²SCAN": -0.1, "PBEsol": 0.7, "RPBE": 1.8, "spread": 1.9}}}, "log10 of the defect's own diffusion coefficient at 300 °C, in cm²/s": {"r²SCAN": -16.6, "PBEsol": -15.9, "RPBE": -14.5}, "log10 of δD, in cm³/s": {"100 °C": {"r²SCAN": -35.6, "spread": 0.0}, "300 °C": {"r²SCAN": -26.1, "spread": 0.0}, "400 °C": {"r²SCAN": -23.5, "spread": 0.0}}, "limiting saddle, in r²SCAN": {"moving atoms": [{"element": "Ca", "off the straight line": 0.36, "neighbours": {"Si": "1 at 2.82, 1 at 2.86, 1 at 2.94"}, "Bader charge": 1.35}, {"element": "Si", "off the straight line": 0.41, "neighbours": {"Si": "1 at 2.46, 1 at 2.53, 1 at 3.12", "Ca": "1 at 2.82, 1 at 2.97, 1 at 3.16, 1 at 3.19"}, "Bader charge": -0.78}, {"element": "Si", "off the straight line": 0.37, "neighbours": {"Si": "1 at 2.41, 1 at 3.12", "Ca": "1 at 2.94, 2 at 3.07, 1 at 3.16, 1 at 3.26"}, "Bader charge": -1.46}], "structure": {"elements, in order": "Si10Ca10Si21Ca20", "positions": [[4.5436, 4.6138, 6.5], [2.2718, 11.4298, 8.4505], [6.8154, 9.9616, 6.5], [4.5436, 6.082, 8.4505], [9.0873, 4.6138, 6.5], [6.8154, 11.4298, 8.4505], [0.0, 4.6138, 6.5], [9.0873, 6.082, 8.4505], [2.2718, 9.9617, 6.5], [0.0, 6.082, 8.4505], [4.5436, 12.1756, 6.5], [2.2718, 3.868, 8.4505], [6.8154, 6.8278, 6.5], [4.5436, 9.2158, 8.4505], [9.0873, 12.1756, 6.5], [6.8154, 3.868, 8.4505], [0.0, 1.4799, 6.5], [9.0873, 9.2158, 8.4505], [2.2718, 6.8278, 6.5], [0.0, 9.2158, 8.4505], [4.5472, 4.7154, 10.4566], [2.263, 11.4931, 12.4638], [4.5466, 4.7412, 14.3602], [2.276, 11.086, 16.4637], [6.8194, 10.0697, 10.4749], [4.5388, 6.1535, 12.4168], [6.7912, 10.1266, 14.4377], [4.4901, 6.0179, 16.3994], [9.0881, 4.7317, 10.4825], [6.7971, 11.4927, 12.4506], [9.0649, 4.818, 14.4373], [6.7524, 11.4378, 16.4109], [-0.0023, 4.7168, 10.4852], [9.0956, 6.173, 12.4553], [0.1945, 4.8081, 14.5854], [9.0315, 6.1434, 16.4116], [2.2626, 10.0751, 10.4737], [0.004, 6.1285, 12.5001], [2.2652, 10.0197, 14.3913], [-0.2717, 6.2851, 16.4489], [2.4448, 3.9228, 15.3314], [4.5395, 12.2336, 10.457], [2.2699, 3.9302, 12.3644], [4.4373, 12.2844, 14.5766], [6.8238, 6.894, 10.4535], [4.5374, 9.3036, 12.4382], [6.8127, 6.9638, 14.4755], [4.5985, 9.2689, 16.5535], [9.0908, 12.2236, 10.4765], [6.8134, 3.9503, 12.4397], [9.0094, 12.3422, 14.4714], [6.7969, 3.9988, 16.5393], [-0.001, 1.544, 10.4599], [9.1182, 9.3048, 12.4984], [0.1149, 1.6124, 14.6349], [9.041, 9.3916, 16.5771], [2.2545, 6.9003, 10.4611], [-0.0127, 9.3085, 12.4666], [2.2751, 6.9975, 14.5143], [-0.1305, 9.3439, 16.5842], [2.0222, 5.2252, 17.7911]]}}}}, "for reference, copper's adatom on (111), calculated alike": {"migration barrier, eV": {"r²SCAN": 0.05, "PBEsol": 0.05, "RPBE": 0.05}, "activation energy, with its formation, eV": {"r²SCAN": 0.94, "PBEsol": 0.99, "RPBE": 0.75}}, "doubts": ["In r²SCAN the Si vacancy on (001) forms for under 0.15 eV, so in equilibrium this face wouldn't stay as it was cut.", "Some of these results are doubtful; see the notes after them."], "notes_on_the_results": {"doubts": ["The search found other magnetic states, lower by up to 0.09 eV in r²SCAN and 0.03 eV in RPBE. Their energies are used, but their structures weren't relaxed again. r²SCAN tends to overstate metals' magnetism.", "Among the single defects, which set the chemical potentials: The search found other magnetic states, lower by up to 0.09 eV in r²SCAN. Their energies are used, but their structures weren't relaxed again. r²SCAN tends to overstate metals' magnetism."]}, "run_times": ["r²SCAN relaxation of the crystal, and its stresses in each functional, in the DFT code (4 atoms): 93 s on 16 vCPUs (AMD EPYC).", "r²SCAN relaxation of the clean face in the DFT code (12 atoms): 36 s on 16 vCPUs (Intel Xeon).", "r²SCAN relaxation, 6 runs (60 to 61 atoms): 14 to 144 s each on 16 vCPUs (AMD EPYC, Intel Xeon).", "r²SCAN single point, with a search for lower electronic states, in the DFT code, 2 runs (60 to 61 atoms): 15 to 21 s each on one H100.", "PBEsol single point, with a search for lower electronic states, in the DFT code, 15 runs (60 to 61 atoms): 73 to 279 s each on 16 vCPUs (AMD EPYC, Intel Xeon).", "RPBE single point, with a search for lower electronic states, in the DFT code, 15 runs (60 to 61 atoms): 69 to 454 s each on 16 vCPUs (AMD EPYC, Intel Xeon).", "r²SCAN vibrations in the DFT code (60 atoms): 539 s on 16 vCPUs (AMD EPYC).", "search for forms and paths on a learned potential (61 atoms): 891 s on 16 vCPUs (Intel Xeon).", "r²SCAN single points on proposed structures in the DFT code, 5 runs (61 atoms): 88 to 343 s each on 16 vCPUs (AMD EPYC, Intel Xeon).", "r²SCAN climbing-image elastic band in the DFT code, 6 runs (61 atoms): 247 to 1,575 s each on 16 vCPUs (AMD EPYC, Intel Xeon).", "r²SCAN relaxation, 3 runs (61 atoms): 9 to 11 s each on one H100.", "r²SCAN climbing-image elastic band in the DFT code, 8 runs (61 atoms): 18 to 44 s each on one H100.", "r²SCAN single point, with a search for lower electronic states, in the DFT code, 14 runs (61 atoms): 106 to 707 s each on 16 vCPUs (AMD EPYC, Intel Xeon).", "r²SCAN vibrations, for some of the atoms, in the DFT code, 9 runs (61 atoms): 57 to 82 s each on one H100.", "r²SCAN vibrations, for some of the atoms, in the DFT code, 6 runs (61 atoms): 1,278 to 4,523 s each on 16 vCPUs (AMD EPYC, Intel Xeon).", "search for forms and paths on a learned potential, 2 runs (61 atoms): 800 to 1,230 s each on 32 vCPUs (AMD EPYC, Intel Xeon).", "r²SCAN single points on proposed structures in the DFT code, 3 runs (61 atoms): 8 to 19 s each on one H100.", "PBEsol single point, with a search for lower electronic states, in the DFT code (61 atoms): 18 s on one H100.", "RPBE single point, with a search for lower electronic states, in the DFT code (61 atoms): 25 s on one H100."]}